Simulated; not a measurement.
{"formula": "ZrCuZn", "space_group": "P-62m", "property": "plasma frequency and Fermi velocity", "method": {"name": "r²SCAN", "program": "The DFT code and BoltzTraP2 26.3.1", "known_error": "In our tests on 28 metals, its plasma frequencies missed the measured ones by 13% in the median and were mostly too high, most of all in the magnets Fe and FeSn, at 1.7 and 2.6 times the measured."}, "notes": ["BoltzTraP2 interpolated the bands from 336 irreducible k-points. The sums over the Fermi surface are at 300 K, without spin–orbit coupling. The plasma frequency is Drude's, unscreened. All electrons are taken to have one mean free path λ, which isn't calculated. Correlations that make electrons heavier are left out."], "structure": {"cell": {"a": 6.81, "c": 3.596}, "sites": [["Zr", "3f", 0.4088, 0, 0], ["Cu", "1a", 0, 0, 0], ["Cu", "2d", "1/3", "2/3", 0.5], ["Zn", "3g", 0.7454, 0, 0.5]], "relaxed_in": "r²SCAN", "starting_structure": "a calculated one from the Alexandria database"}, "values": {"plasma_frequency_eV": 3.05, "rms_fermi_velocity_1e5_m_per_s": 2.9, "resistivity_times_mean_free_path_1e-16_ohm_m2": 16.1, "lowest_plasma_frequency_eV": 1.84, "highest_plasma_frequency_eV": 4.59, "resistivity_times_mean_free_path_along_best_axis_1e-16_ohm_m2": 7.09, "resistivity_times_mean_free_path_along_worst_axis_1e-16_ohm_m2": 44.4}, "ground_state": {"method": "r²SCAN", "program": "dft", "energy_above_hull_meV_per_atom": 4, "magnetic_order": "none"}, "notes_on_the_results": {"notes": ["The plasma frequency is 1.84 eV in the ab plane and 4.59 along c, with a root mean square of 3.05. On their own k-mesh, these sums have 0.68 states per eV and atom at the Fermi level.", "The resistivity times λ is 44.4 × 10⁻¹⁶ Ω m² in the ab plane and 7.09 along c, with a harmonic mean of 16.1."]}, "run_times": {"this_property": ["r²SCAN single point with band energies, 2 runs (9 atoms, 396 k-points): 17 s (bands at 56 k-points) and 37 s (bands at 140 k-points) on 4 vCPUs (AMD EPYC).", "r²SCAN single point with band energies, 3 runs (9 atoms, 396 k-points): from 17 s (bands at 336 k-points) to 22 s (bands at 320 k-points) on 16 vCPUs (AMD EPYC), summing to 59 s.", "BoltzTraP2, band interpolation and Boltzmann transport, 3 runs (9 atoms, 6 bands): from 5 s (56 irreducible k-points) to 6 s (336 irreducible k-points) on 4 vCPUs (AMD EPYC), summing to 16 s.", "Together these used 20 vCPU-minutes."]}}